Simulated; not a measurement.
{"formula": "Cs2Pt3O8", "space_group": "C2/m", "property": "phonon spectrum", "method": {"name": "harmonic phonons by finite displacements in r²SCAN", "program": "The DFT code for the forces and phonopy 4.13 for the interpolation, with our own scripts for the force constants and sums", "known_error": "In our tests on crystals that r²SCAN makes magnetic metals, the highest optical frequency at Γ, without any longitudinal shift, was typically 4% from the measured one and at worst 19% (12 crystals), but it gave a stable ferromagnet (hcp Co) a large imaginary mode in two programs."}, "notes": ["The force constants are from frozen waves at 6 distinct wavevectors, on a superlattice that is at least 10 Å across. The softest waves were calculated again with more k-points.", "The electrons are smeared by 0.15 eV, which weakens any anomaly that comes from the Fermi surface.", "The sums over the modes are given whether or not the crystal survives to each temperature, and leave out anharmonicity, thermal expansion, the electrons' part and the spins' part.", "The k-points can move a metal's low modes far: in our tests a denser mesh raised one by half in one metal, and made a large imaginary one real in another.", "The spectrum is that of this magnetic state, and weak moments that the real metal lacks could hide an instability.", "An instability that the Fermi surface causes between the calculated wavevectors could be missed, as could a weak one to a uniform strain.", "The Debye temperature is that of a Debye spectrum with the same mean frequency, and can lie far from the usual one, which rests on the sound waves.", "Wavevectors q are in the reciprocal axes of the conventional cell.", "The values leave out spin–orbit coupling.", "The remaining notes are on the crystal's structure and ground state.", "Without a U, r²SCAN can turn an insulating oxide or halide with moments into a metal.", "r²SCAN can give a metal moments that are too large, or that the real one lacks, and can choose the wrong order."], "caution": "Some of these results are doubtful; see the notes after them.", "values": {"has_imaginary_modes": false, "highest_frequency_cm-1": 632, "optical_frequencies_at_gamma_cm-1": [53, 58, 67, 74, 78, 97, 130, 141, 163, 172, 217, 227, 237, 271, 284, 284, 300, 328, 443, 445, 474, 481, 520, 528, 531, 533, 538, 551, 563, 570, 571, 583, 594, 601, 603, 631], "frequencies_at_zone_boundary_cm-1": {"q = (1, 0, 0)": [22, 26, 43, 51, 58, 68, 78, 83, 88, 128, 141, 163, 172, 216, 226, 236, 271, 286, 288, 300, 331, 441, 444, 476, 481, 520, 526, 531, 535, 538, 550, 553, 570, 570, 585, 588, 603, 626, 627], "q = (1/2, 1/2, 1/2)": [39, 43, 63, 70, 75, 77, 78, 98, 103, 105, 149, 155, 160, 188, 214, 222, 261, 265, 273, 323, 343, 455, 473, 488, 498, 514, 525, 536, 543, 546, 552, 560, 561, 572, 579, 590, 601, 619, 620], "q = (1/2, 1/2, 0)": [42, 44, 49, 60, 64, 69, 69, 84, 90, 125, 138, 161, 165, 195, 229, 244, 267, 288, 297, 311, 316, 445, 456, 459, 508, 512, 528, 532, 537, 547, 547, 557, 573, 577, 582, 585, 601, 616, 630], "q = (1, 0, 1/2)": [47, 47, 54, 67, 70, 78, 78, 88, 94, 99, 138, 149, 159, 195, 198, 245, 267, 270, 317, 321, 341, 433, 452, 484, 488, 498, 523, 543, 547, 554, 555, 558, 562, 575, 591, 596, 599, 603, 623], "q = (0, 0, 1/2)": [48, 57, 62, 71, 72, 76, 78, 80, 90, 99, 138, 149, 161, 195, 199, 247, 268, 270, 315, 320, 336, 436, 451, 484, 488, 497, 523, 549, 550, 555, 557, 559, 561, 574, 590, 592, 593, 599, 624]}, "dispersion_cm-1": {"(ζ, 0, 0)": {"ζ = 0": [0, 0, 0, 53, 58, 67, 74, 78, 97, 130, 141, 163, 172, 217, 227, 237, 271, 284, 284, 300, 328, 443, 445, 474, 481, 520, 528, 531, 533, 538, 551, 563, 570, 571, 583, 594, 601, 603, 631], "ζ = 1/2*": [14, 17, 40, 49, 55, 67, 76, 79, 95, 129, 141, 163, 172, 217, 227, 237, 271, 285, 286, 300, 329, 442, 444, 475, 481, 520, 527, 531, 534, 538, 551, 558, 570, 571, 584, 589, 603, 613, 631], "ζ = 1": [22, 26, 43, 51, 58, 68, 78, 83, 88, 128, 141, 163, 172, 216, 226, 236, 271, 286, 288, 300, 331, 441, 444, 476, 481, 520, 526, 531, 535, 538, 550, 553, 570, 570, 585, 588, 603, 626, 627]}, "(0, ζ, 0)": {"ζ = 0": [0, 0, 0, 53, 58, 67, 74, 78, 97, 130, 141, 163, 172, 217, 227, 237, 271, 284, 284, 300, 328, 443, 445, 474, 481, 520, 528, 531, 533, 538, 551, 563, 570, 571, 583, 594, 601, 603, 631], "ζ = 1/2*": [40, 46, 52, 54, 66, 68, 74, 78, 92, 124, 138, 161, 165, 195, 229, 244, 267, 288, 297, 311, 316, 445, 456, 459, 508, 513, 528, 534, 534, 547, 548, 557, 573, 577, 580, 586, 602, 616, 630], "ζ = 1": [22, 26, 43, 51, 58, 68, 78, 83, 88, 128, 141, 163, 172, 216, 226, 236, 271, 286, 288, 300, 331, 441, 444, 476, 481, 520, 526, 531, 535, 538, 550, 553, 570, 570, 585, 588, 603, 626, 627]}, "(0, 0, ζ)": {"ζ = 0": [0, 0, 0, 53, 58, 67, 74, 78, 97, 130, 141, 163, 172, 217, 227, 237, 271, 284, 284, 300, 328, 443, 445, 474, 481, 520, 528, 531, 533, 538, 551, 563, 570, 571, 583, 594, 601, 603, 631], "ζ = 1/4*": [27, 31, 53, 54, 67, 72, 75, 88, 96, 125, 133, 142, 169, 205, 218, 240, 268, 284, 302, 304, 333, 440, 446, 484, 486, 502, 526, 532, 545, 546, 556, 563, 565, 583, 583, 592, 595, 602, 628], "ζ = 1/2": [48, 57, 62, 71, 72, 76, 78, 80, 90, 99, 138, 149, 161, 195, 199, 247, 268, 270, 315, 320, 336, 436, 451, 484, 488, 497, 523, 549, 550, 555, 557, 559, 561, 574, 590, 592, 593, 599, 624]}}, "density_of_states": {"bin_width_cm-1": 40, "percent_of_modes": [2, 15, 7, 6, 5, 4, 6, 6, 3, 0, 1, 6, 6, 15, 12, 6]}, "mean_frequency_cm-1": 336, "mean_frequency_by_element_cm-1": {"Cs": 68, "Pt": 192, "O": 457}, "debye_temperature_of_the_mean_frequency_K": 644, "widest_gap_cm-1": 90, "branch_groups": [{"branches": 21, "range_cm-1": [0, 343], "kinetic_energy_percent": {"Pt": 39, "O": 33, "Cs": 29}}, {"branches": 18, "range_cm-1": [433, 632], "kinetic_energy_percent": {"O": 95}}], "zero_point_energy_meV_per_atom": 62.4, "vibrational_free_energy_meV_per_atom": {"50 K": 62, "100 K": 59, "200 K": 45, "298 K": 25, "600 K": -75, "1000 K": -264}, "vibrational_entropy_J_per_K_mol_atoms": {"50 K": 3.5, "100 K": 8.4, "200 K": 16.8, "298 K": 23.8, "600 K": 38.9, "1000 K": 51.0}, "isochoric_heat_capacity_J_per_K_mol_atoms": {"50 K": 5.2, "100 K": 9.2, "200 K": 15.5, "298 K": 19.3, "600 K": 23.2, "1000 K": 24.3}, "isochoric_specific_heat_at_298_K_J_per_g_K": 0.256, "mean_on_site_force_constant_N_per_m": {"Cs": 40, "Pt": 642, "O": 218}, "rms_displacement_along_one_axis_at_298_K_Å": null, "rms_displacement_along_one_axis_at_0_K_Å": {"Cs": 0.046, "Pt": 0.028, "O": 0.055}, "rms_displacement_by_axis_at_298_K_Å": null}, "structure": {"cell": {"a": 14.183, "b": 6.243, "c": 5.319, "beta": 107.57}, "sites": [["Cs", "4i", 0.2711, 0, 0.8126], ["Pt", "2a", 0, 0, 0], ["Pt", "4h", 0, 0.2554, 0.5], ["O", "4i", 0.074, 0, 0.3944], ["O", "4i", 0.4209, 0, 0.5535], ["O", "8j", 0.0751, 0.2224, 0.8772]], "relaxed_in": "r²SCAN", "starting_structure": "a calculated one from the Alexandria database"}, "ground_state": {"method": "r²SCAN", "program": "dft", "energy_above_hull_meV_per_atom": 0, "magnetic_order": "antiferromagnetic", "kind_of_order_is_decided_in_this_method": false}, "notes_on_the_results": {"notes": ["The zone's boundary is listed only where a wave doubles the cell. The softest mode there has 79% of its kinetic energy on Pt and 17% on O, and moves the atoms mostly along b.", "In the interpolation, a few waves near zero frequency give 10% of the atoms' mass-weighted mean square displacement when warm. So the displacements at 298 K are unsettled and may be far off, and those at 0 K and the sums at 50 to 200 K are less sure than the rest.", "It's calculated as a metal, without LO–TO splitting, so if the real crystal has a gap, the top of each band of modes may be too low.", "The forces are those of its calculated antiferromagnetic order at 0 K.", "The dispersion's lines are in the reciprocal axes of the conventional cell, and run from Γ up to the wave that doubles the primitive cell. A point with * is interpolated, which is least sure for the lowest branches, and can make a real mode imaginary. Here the interpolation may well make the lowest modes too soft.", "The remaining notes are on the crystal's structure and ground state.", "The magnetic order is undecided, since the lowest states are too close to rank with confidence."]}, "run_times": {"this_property": ["r²SCAN single point, 120 runs (spin-polarised): from 31 s (26 atoms, 96 k-points) to 5.5 min (26 atoms, 240 k-points) on 16 vCPUs (Intel Xeon), summing to 3.5 h.", "phonopy, phonon spectrum and thermal properties from given force constants (13 atoms): 2 s on 4 vCPUs (AMD EPYC).", "phonopy, phonon density of states from given force constants (13 atoms): 2 s on 4 vCPUs (AMD EPYC).", "phonopy, phonon dispersion from given force constants (13 atoms): 1 s on 4 vCPUs (AMD EPYC).", "Together these used 55 vCPU-hours."]}}